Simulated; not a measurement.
{"fragment": "cyclo[C(C)CHCHCHCH]", "formula": "C6H4", "face": "Ir(111)", "about": "Part of a network of reactions for the thermal atomic layer deposition of Ir on itself. The slab was cut from the crystal at rev-vdW-DF2's lattice (a = 3.859 Å), and is 11.1 Å thick, with its lowest 67% of atoms held. In rev-vdW-DF2's tests of this slab with Cl, CO and an adatom, a finer k-mesh than the energies' moved an energy of adsorption by up to 0.02 eV (1.0%), a wider cell (where the site was the same) by 0.05 eV (2.3%), and more held layers by 0.06 eV (2.9%), where the percentages are of those energies' mean size.", "method": "Plane-wave PAW DFT. rev-vdW-DF2 made the structures and vibrations, from starts that learned potentials proposed, and r²SCAN+rVV10, optB88-vdW and RPBE are single points on those structures. optB88-vdW is close kin to rev-vdW-DF2, so their agreement shows little, and RPBE has no dispersion, so it binds large fragments too weakly. A star marks what is adsorbed. Each fragment is alone in its cell on a clean face, where a film that grows is crowded and rough. Energies are electronic, with no zero-point energy unless they say so. The slab is Ir96, with its lowest 64 atoms held, in a cell of 1.03 nm² by 27.5 Å, with a dipole correction. Its k-mesh is 2×2 shifted for structures and 3×3 shifted for energies, which are extrapolated from a Gaussian smearing of 0.2 eV. Each energy had a search for lower electronic states. rev-vdW-DF2's also tested for a magnet, and the other methods have spin only where it found one. Free molecules and solids were relaxed in rev-vdW-DF2 too, in cells and meshes of their own, and each method has one cutoff for them and the slab. Atoms count as bonded within 1.22 times the sum of their covalent radii plus 0.1 Å, and hollows of different stacking aren't told apart. Wavenumbers are with the slab held still, so by the reduced mass the stretch of a bond to one of its atoms is too low, by up to about half where that atom is much the lighter.", "search": "The learned potential PET-MAD relaxed 64 starts, which were made by docking it at random sites. It then tried 32 changes to the lowest. Another learned potential relaxed 96 more starts. DFT relaxed 5 of the proposed structures.", "known_errors": ["Against 9 binding energies of H, O and small molecules on Ru, Rh and Ir, derived from measurements, the mean absolute error was 0.33 eV (29% of the mean size) in rev-vdW-DF2, 0.49 (43%) in r²SCAN+rVV10, 0.33 (29%) in optB88-vdW and 0.29 (25%) in RPBE. In rev-vdW-DF2, all of them were too strong. RPBE's error is mostly that of NH₃ and two alkanes, which it binds too weakly or not at all. In rev-vdW-DF2, 7 differences between them of over 0.2 eV (0.61 on average) were 25% off, and 100% had the right sign. So rev-vdW-DF2 missed our pass mark (0.2 eV and 25%, with differences under 50% off and 85% right in sign). Trends between faces are barely tested. No measured case had a halogen, a precursor or a large ligand, or was on Mo or a compound.", "A random 75 early fragments were searched again, about three times as hard and from another seed. In rev-vdW-DF2 that found a state over 0.1 eV lower (3% of a mean formation energy) in 6 of them, by at most 0.8 eV. The larger ones among them had had about 50 to 65 starts on PET-MAD, where later ones have 112."], "first_starts_that_became_something_else_on_PET-MAD": {"cyclo[C(C)CHCCHCH]* + H*": 2, "cyclo[C(C)CH(C)CH(C)]* + 2 H*": 1, "cyclo[CCCHCHCHCH]*": 1}, "formation_energy_eV": {"reaction": "6 CH4(g) → cyclo[C(C)CHCHCHCH]* + 10 H2(g)", "rev-vdW-DF2": 5.72, "r²SCAN+rVV10": 6.28, "optB88-vdW": 5.96, "RPBE": 7.98, "range": "2.26 eV, 35% of their mean size (0.56 eV without RPBE)", "signs": "agree"}, "in_rev-vdW-DF2": {"bonded": "C to 3 Ir; C to 1 Ir (×5)", "bonds_to_the_slab_Å": {"C1–Ir(s)": [2.0, 2.01, 2.14], "C2–Ir(s)": [2.23], "C3–Ir(s)": [2.17], "C5–Ir(s)": [2.25], "C7–Ir(s)": [2.17], "C9–Ir(s)": [2.19]}, "own_bonds_Å": {"C1–C2": 1.45, "C2–C3": 1.5, "C3–C5": 1.43, "C5–C7": 1.49, "C2–C9": 1.46, "C7–C9": 1.5}, "bader_charge_e": -0.43, "bader_charges_e": {"C1": -0.38, "C2": -0.03, "C3": -0.09, "C5": -0.07, "C7": -0.08, "C9": -0.09}, "work_function_eV": {"clean": 5.75, "with_it": 4.75}, "d_band_centre_of_the_bonded_atoms_when_clean_eV": -2.13, "largest_move_of_a_slab_atom_Å": 0.21, "wavenumbers_cm-1": "152 205 266 342 407 445 478 560 607 627 709 753 807 829 845 895 910 920 961 1033 1143 1173 1242 1245 1307 1334 3036 3090 3092 3103", "poses_and_their_eV_above_it_on_the_structures_mesh": [["C to 3 Ir; C to 1 Ir (×5)", 0.0], ["C to 3 Ir; C to 1 Ir (×5)", 0.02], ["C to 3 Ir; C to 1 Ir (×5)", 0.06], ["C to 3 Ir; C to 1 Ir (×5)", 0.08]], "structure_Å": "C1 0.00 0.00 1.30; C2 1.22 -0.04 2.08; C3 2.05 1.20 2.21; H4 1.63 2.11 2.64; C5 3.42 0.80 2.25; H6 4.22 1.41 2.67; C7 3.53 -0.68 2.17; H8 4.25 -1.18 2.83; C9 2.12 -1.19 2.15; H10 1.84 -2.17 2.53; Ir(s) -1.35 -0.92 0.14; Ir(s) 1.46 -0.96 0.07; Ir(s) -0.01 1.55 0.02; Ir(s) 2.81 1.51 0.20; Ir(s) 4.17 -0.93 0.11"}, "run_times": ["a search for a fragment's poses with the learned potential PET-MAD (106 atoms): 328 s on 16 vCPUs (AMD EPYC).", "relaxations with a learned potential, and not DFT (106 atoms): 16 s on one shared H100.", "rev-vdW-DF2 relaxation of a slab, 6 runs (96 to 106 atoms): 58 to 173 s each on 16 vCPUs (AMD EPYC).", "rev-vdW-DF2 single point on a slab, with a search for lower electronic states, 3 runs (96 to 106 atoms): 30 to 457 s each on 16 vCPUs (AMD EPYC).", "r²SCAN+rVV10 single point on a slab, with a search for lower electronic states, 2 runs (96 to 106 atoms): 206 to 210 s each on 16 vCPUs (AMD EPYC).", "optB88-vdW single point on a slab, with a search for lower electronic states, 2 runs (96 to 106 atoms): 52 to 66 s each on 16 vCPUs (AMD EPYC).", "RPBE single point on a slab, with a search for lower electronic states, 2 runs (96 to 106 atoms): 39 to 52 s each on 16 vCPUs (AMD EPYC).", "rev-vdW-DF2 force constants of an adsorbate by finite differences in the DFT code, 2 runs (106 atoms): 615 to 630 s each on 16 vCPUs (AMD EPYC)."]}